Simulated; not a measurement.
{"host": "amorphous Ru₅₀Ti₅₀", "what": "The cells of an amorphous conductor, as hosts for diffusing guests.", "lab_check": "Only four hosts' densities were compared with measured ones, and with no pass mark. The main method's was 3% under that of Ta–Si–N (from Pokela et al.'s atomic density, 1991), 7% over that of Ni–P (Ogi et al., 2002), 0.2% under that of CuZr (as quoted in arXiv:2508.11989), and 3% under that of Pd₄Si (as quoted by Rodríguez et al., 2022).", "method": "Plane-wave PAW r²SCAN, with a Gaussian smearing of 0.1 eV. The lattices and values are on a shifted 2×2×2 mesh, and the atoms were last relaxed at the one k-point (¼, ¼, ¼). PBEsol's and RPBE's densities only scale those cells to the same pressure. The states at the Fermi level are a mean over 0.5 eV, of both spins. Neighbours lie within 0.45 Å of the sum of the two covalent radii.", "cells": "3 periodic cells with no surface, chosen from four or five for a low energy and no strong Bragg peak, though so small a cell can be partly ordered or demixed. Learned potentials quenched them from the melt (NEP89, under 1 GPa, at about 100 K/ps; PET-MAD-S 1.6 at about 100 and 2000 K/ps). The learned PET-MAD-S 1.6 annealed each briefly and kept whichever of 510 or more local disturbances, swaps of unlike atoms among them, lowered it, and r²SCAN relaxed it to about zero stress. Such a glass can still settle further, and a deposited film can be more porous, less pure or crystalline.", "atoms_in_a_cell": {"Ru": 50, "Ti": 50}, "in_r²SCAN_without_spin": {"density_g_cm3": 8.17, "one_cell's_rough_bulk_modulus_GPa": 200, "states_at_the_Fermi_level_per_eV_and_atom": 0.7, "mean_Bader_charges_e": {"Ru": -1.29, "Ti": 1.29}}, "density_g_cm3": {"r²SCAN": 8.17, "PBEsol": 8.33, "RPBE": 7.88}, "neighbours_in_r²SCAN": {"Ru around Ru": {"count": 5.35, "mean_Å": 2.91}, "Ti around Ru": {"count": 7.16, "mean_Å": 2.73}, "Ru around Ti": {"count": 7.16, "mean_Å": 2.73}, "Ti around Ti": {"count": 6.56, "mean_Å": 3.1}}, "cells_in_r²SCAN_Å": [{"lattice": [[11.632, -0.14, 0.221], [-0.141, 11.583, -0.098], [0.225, -0.099, 11.236]], "atoms": "Ru 3.42 1.85 2.07; Ru 0.88 5.62 5.55; Ru 4.39 5.68 8.49; Ru 8.48 4.11 5.55; Ru 4.40 0.89 8.03; Ru 1.52 11.38 9.24; Ru 4.45 6.93 3.95; Ru -0.07 9.88 0.26; Ru 0.84 5.25 1.45; Ru 5.66 4.15 4.72; Ru 1.40 9.59 4.00; Ru 7.11 4.81 9.73; Ru 7.38 1.73 4.36; Ru 6.57 7.37 8.96; Ru 9.68 9.41 10.18; Ru 1.96 4.75 7.86; Ru 1.05 10.12 6.81; Ru 6.93 9.43 0.34; Ru 2.43 7.47 7.41; Ru 7.32 0.43 8.02; Ru 8.63 6.11 3.32; Ru 2.79 9.38 10.92; Ru 9.88 4.64 10.07; Ru 2.93 4.59 3.44; Ru 8.63 1.44 1.96; Ru 7.43 5.45 1.05; Ru 10.63 2.24 4.45; Ru 5.48 3.29 0.45; Ru 0.21 1.36 6.90; Ru 8.78 5.85 7.96; Ru 8.46 3.15 8.26; Ru 8.92 0.71 10.03; Ru 11.32 7.02 10.76; Ru 11.17 0.54 2.39; Ru 5.94 9.11 4.54; Ru 3.66 3.47 9.67; Ru 6.38 2.47 6.65; Ru 4.57 11.05 1.17; Ru 7.59 7.98 6.59; Ru 5.27 10.86 9.76; Ru 1.62 0.97 4.27; Ru 11.55 6.24 8.29; Ru 8.85 11.25 3.90; Ru 5.58 9.97 7.16; Ru 10.12 9.11 5.64; Ru 3.42 6.81 1.30; Ru 11.11 7.18 3.61; Ru 1.23 2.35 0.07; Ru 3.78 11.30 3.75; Ru 9.36 8.14 1.43; Ti 11.42 0.28 11.03; Ti 5.31 4.90 2.42; Ti 8.16 3.73 3.03; Ti 6.47 5.00 7.26; Ti 1.73 11.27 1.63; Ti 10.62 2.97 1.20; Ti 8.03 10.46 6.19; Ti 5.06 7.61 6.90; Ti 2.97 4.16 0.76; Ti 6.47 10.68 2.83; Ti 10.14 5.74 1.31; Ti 6.39 7.59 1.98; Ti 10.68 4.08 7.16; Ti 8.48 7.02 10.52; Ti 6.11 2.40 9.30; Ti 8.96 10.68 1.23; Ti 3.83 2.42 4.46; Ti 6.76 6.39 4.78; Ti 10.98 4.58 4.00; Ti 9.06 1.62 6.45; Ti 4.15 3.22 7.19; Ti 5.58 0.22 5.52; Ti 0.46 7.96 5.93; Ti 8.26 2.98 11.30; Ti 10.34 10.98 8.20; Ti 5.28 5.68 10.94; Ti 9.62 6.44 5.71; Ti 8.40 8.64 3.82; Ti 9.77 8.14 8.10; Ti 1.81 2.20 8.64; Ti 3.39 9.68 8.39; Ti 5.02 8.48 10.77; Ti 0.96 7.94 1.22; Ti 0.69 8.89 9.01; Ti 7.47 9.70 9.02; Ti 3.76 0.99 10.77; Ti 1.19 2.75 2.70; Ti 0.72 4.62 10.13; Ti 2.55 6.85 9.95; Ti 1.41 3.20 5.61; Ti 10.97 11.39 5.18; Ti 10.98 9.65 2.95; Ti 10.53 2.28 9.35; Ti 3.75 9.07 2.41; Ti 5.87 1.83 2.52; Ti 6.70 0.45 0.21; Ti 3.34 9.18 5.39; Ti 3.58 5.49 5.76; Ti 2.72 0.32 6.44; Ti 1.98 6.97 3.62"}, {"lattice": [[11.486, 0.292, 0.188], [0.303, 11.891, -0.155], [0.192, -0.156, 11.097]], "atoms": "Ru 3.20 10.53 7.47; Ru 3.18 1.71 0.57; Ru 7.11 3.72 4.99; Ru 0.37 4.97 0.23; Ru 4.64 9.74 3.26; Ru 10.25 0.81 6.66; Ru 9.84 3.55 10.62; Ru 4.85 5.16 5.59; Ru 6.77 9.83 5.39; Ru 7.47 3.20 9.17; Ru 4.96 6.81 3.24; Ru 0.29 4.11 4.35; Ru 7.87 0.53 8.27; Ru 6.17 0.98 5.50; Ru 9.33 9.87 7.79; Ru 1.12 1.28 8.14; Ru 11.34 10.61 1.39; Ru 1.92 10.76 3.50; Ru 11.60 7.35 5.04; Ru 1.78 1.89 4.09; Ru 7.07 6.85 5.41; Ru 3.66 1.16 6.94; Ru 9.66 4.32 8.04; Ru 9.31 6.88 7.39; Ru 5.37 0.97 9.51; Ru 0.56 11.60 10.20; Ru 11.19 10.29 5.60; Ru 8.10 5.67 9.85; Ru 5.41 4.95 9.52; Ru 7.02 9.59 0.99; Ru 9.29 7.06 3.28; Ru 9.08 10.19 3.38; Ru 7.31 7.03 1.20; Ru 2.75 6.14 1.67; Ru 8.79 8.26 10.10; Ru 3.31 2.80 9.04; Ru 7.16 10.41 9.63; Ru 8.44 11.74 1.27; Ru 8.41 1.25 3.92; Ru 5.11 7.03 7.76; Ru 11.53 9.11 9.86; Ru 2.44 9.67 10.47; Ru 3.42 10.87 1.22; Ru 2.56 6.88 6.25; Ru 4.74 4.05 2.63; Ru 3.74 7.10 10.17; Ru 6.30 7.64 10.05; Ru 1.40 6.18 8.89; Ru 11.31 3.16 2.22; Ru 7.30 3.99 0.89; Ti 4.85 9.60 9.49; Ti 6.02 11.24 7.40; Ti 3.82 0.84 2.91; Ti 2.34 3.15 6.35; Ti 7.68 1.28 10.72; Ti 8.29 2.56 6.63; Ti 1.17 0.46 1.66; Ti 9.60 8.75 1.15; Ti 9.39 5.60 1.15; Ti 3.55 5.10 7.86; Ti 0.57 10.68 7.93; Ti 1.24 7.58 0.25; Ti 4.79 8.16 5.60; Ti 0.23 5.84 2.67; Ti 7.02 8.38 3.29; Ti 2.84 0.12 9.69; Ti 8.61 11.41 5.74; Ti 4.50 2.77 4.73; Ti 2.68 7.96 3.20; Ti 9.20 8.51 5.40; Ti 0.66 3.75 8.68; Ti 9.68 10.85 10.16; Ti 2.90 4.65 10.65; Ti 2.58 8.27 8.28; Ti 10.67 0.44 3.93; Ti 4.35 11.19 5.13; Ti 2.78 5.29 4.32; Ti 0.44 5.36 6.62; Ti 2.04 9.25 5.55; Ti 7.08 5.25 7.44; Ti 9.87 1.45 1.18; Ti 5.30 2.91 11.00; Ti 11.46 9.20 3.38; Ti 9.35 5.40 5.34; Ti 7.05 5.34 3.19; Ti 9.28 3.53 3.27; Ti 5.60 11.71 0.51; Ti 1.35 0.21 5.78; Ti 7.20 8.38 7.71; Ti 4.68 8.49 1.07; Ti 5.49 2.71 7.51; Ti 6.65 2.18 2.48; Ti 5.31 5.76 0.78; Ti 10.13 1.69 9.12; Ti 0.95 2.23 10.77; Ti 11.13 2.97 6.35; Ti 6.69 11.35 3.26; Ti 10.58 6.47 9.67; Ti 2.33 3.45 2.18; Ti 11.33 8.32 7.43"}, {"lattice": [[11.14, 0.637, 0.083], [0.635, 11.916, 0.374], [0.082, 0.363, 11.465]], "atoms": "Ru 4.50 11.30 5.85; Ru 7.03 10.99 5.06; Ru 6.18 5.02 0.55; Ru 8.02 10.49 9.19; Ru 1.79 7.98 4.54; Ru 8.93 7.75 6.73; Ru 0.91 11.97 3.20; Ru 3.92 5.73 2.02; Ru 4.44 0.98 10.33; Ru 4.98 7.59 9.19; Ru 8.44 4.32 1.87; Ru 1.53 1.32 10.00; Ru 0.41 1.19 7.23; Ru 5.27 9.66 0.87; Ru 9.91 12.08 7.92; Ru 10.34 4.38 8.22; Ru 1.90 4.19 1.14; Ru 8.54 2.02 11.38; Ru 10.81 2.99 0.64; Ru 7.50 3.49 8.68; Ru 7.68 2.91 4.31; Ru 2.16 10.11 6.68; Ru 2.84 4.61 6.01; Ru 7.50 11.77 11.76; Ru 0.51 6.66 10.96; Ru 6.30 9.39 7.23; Ru 9.71 9.74 4.46; Ru 9.72 11.28 1.84; Ru 4.09 2.23 6.23; Ru 7.24 5.71 4.49; Ru 5.92 6.83 6.68; Ru 3.00 0.92 3.17; Ru 1.34 5.16 3.77; Ru 6.93 1.04 2.18; Ru 3.50 11.98 8.37; Ru 4.38 2.87 1.54; Ru 5.12 10.28 3.48; Ru 0.40 5.94 6.27; Ru 2.86 10.71 1.68; Ru 10.36 9.27 9.19; Ru 8.75 7.00 11.13; Ru 2.97 8.46 11.45; Ru 6.94 1.35 6.56; Ru 2.86 7.26 6.86; Ru 1.73 5.39 8.50; Ru 5.90 7.66 2.81; Ru 10.42 2.34 4.76; Ru 9.97 11.57 10.63; Ru 3.48 3.61 10.13; Ru 10.03 8.29 1.82; Ti 9.51 4.68 4.20; Ti 11.35 11.66 5.87; Ti 5.95 11.83 7.73; Ti 1.02 10.76 8.90; Ti 5.68 7.72 11.62; Ti 4.38 6.07 4.61; Ti 9.00 12.23 4.61; Ti 4.21 5.29 7.90; Ti 1.96 1.04 5.42; Ti 3.37 5.92 10.89; Ti 2.27 2.80 8.05; Ti 3.33 3.47 3.72; Ti 10.20 2.14 9.39; Ti 0.73 2.71 2.98; Ti 11.61 9.88 11.54; Ti 6.29 5.43 9.72; Ti 3.56 8.34 2.60; Ti 8.94 4.57 10.55; Ti 7.59 10.12 2.61; Ti 10.35 6.81 8.81; Ti 11.35 8.96 6.84; Ti 5.36 12.10 1.73; Ti 7.37 1.06 9.22; Ti 3.24 10.94 10.77; Ti 8.29 5.45 7.05; Ti 5.99 3.82 5.99; Ti 8.52 9.44 11.48; Ti 10.49 7.41 4.16; Ti 6.03 4.19 2.92; Ti 7.27 8.28 4.88; Ti 5.42 1.39 4.16; Ti 0.83 4.03 10.35; Ti 2.68 10.51 4.20; Ti 10.51 5.56 1.46; Ti 0.57 3.51 5.88; Ti 1.86 7.84 9.13; Ti 4.44 8.65 5.39; Ti 7.97 6.80 2.22; Ti 5.85 10.29 10.07; Ti 0.55 9.45 2.85; Ti 5.09 2.51 8.55; Ti 6.23 2.88 11.32; Ti 11.70 12.34 0.72; Ti 2.28 1.65 0.76; Ti 8.96 2.66 6.68; Ti 4.00 9.54 8.10; Ti 8.71 10.26 6.76; Ti 9.31 2.04 2.34; Ti 1.53 6.70 1.83; Ti 7.60 8.00 8.99"}], "run_times": ["r²SCAN relaxations of a host's cell, and its pressures in PBEsol and RPBE, in the DFT code, 3 runs (100 atoms): 39 to 66 s each on one H200.", "r²SCAN relaxations of a host's cell, and its pressures in PBEsol and RPBE, in the DFT code (100 atoms): 43 s on one H100.", "a search for open vacancies on the learned potential PET-MAD-S 1.6, 3 runs (100 atoms): 1,329 to 1,801 s each on 8 vCPUs (AMD EPYC, Intel Xeon).", "a search for paths on the learned potential PET-MAD-S 1.6, 3 runs (99 atoms): 1,240 to 2,206 s each on 4 vCPUs (AMD EPYC, Intel Xeon).", "r²SCAN relaxations and elastic bands in the DFT code, for a hop into a vacancy, 10 runs (99 atoms): 27 to 53 s each on one H200.", "r²SCAN relaxations and elastic bands in the DFT code, for a hop into a vacancy, 2 runs (99 atoms): 41 to 102 s each on one H100.", "searches for lower electronic states, and single points in r²SCAN, PBEsol and RPBE, in the DFT code (100 atoms): 43 s on one H100.", "searches for lower electronic states, and single points in r²SCAN, PBEsol and RPBE, in the DFT code, 2 runs (100 atoms): 41 to 43 s each on one H200.", "r²SCAN relaxations at two volumes in the DFT code (100 atoms): 19 s on one H200."]}